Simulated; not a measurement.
{"formula": "BaLaAuSe2S", "space_group": "Cmcm", "property": "lattice thermal conductivity", "of": {"temperature_K": 600}, "method": {"name": "the phonons' Boltzmann equation with three-phonon, four-phonon and isotope scattering, and wave-like tunnelling between branches, on forces from r²SCAN+rVV10", "program": "The DFT code, phono3py 4.13 and FourPhonon 1.3, with our own scripts for the force constants", "known_error": "In our tests near 300 K, some in PBEsol, crystals that were too anharmonic for this method or had imaginary modes came out at 0.3 to 4 times the measured value."}, "notes": ["Se and S are ordered here on sites with like surroundings, over which a real sample may mix them at random. The conductivity is the ordered model's. Scattering by disorder is left out, so the disordered alloy's may be several times lower, above all where it mixes unlike masses.", "Wavevectors q are in the reciprocal axes of the conventional cell. After ≡ comes the shortest equivalent one.", "The values leave out spin–orbit coupling.", "The remaining notes are on the crystal's structure and ground state.", "The gap in r²SCAN+rVV10 is typically 20 to 30% too narrow, by our tests."], "caution": "Some of these results are doubtful; see the notes after them.", "structure": {"cell": {"a": 4.298, "b": 13.997, "c": 10.786}, "sites": [["Ba", "4c", 0, 0.2602, 0.25], ["La", "4a", 0, 0, 0], ["Au", "4c", 0, 0.53, 0.25], ["Se", "8f", 0, 0.3543, 0.5596], ["S", "4c", 0, 0.9251, 0.25]], "relaxed_in": "r²SCAN+rVV10", "starting_structure": "a calculated one from the Open Quantum Materials Database"}, "values": {"conductivity_W_per_m_K": null}, "ground_state": {"method": "r²SCAN+rVV10", "program": "dft", "energy_above_hull_meV_per_atom": 16, "magnetic_order": "none"}, "notes_on_the_results": {"notes": ["The conductivity isn't settled, since in displacements as large as thermal motion's at 600 K the cubic forces are 31.4% of the harmonic ones, and we trust force constants of the lattice at rest only up to 30%. The fitted force constants give no imaginary phonon.", "Its phonons' widths are on average 41.1% of their frequencies, counting none as over 100%, where we trust this perturbation theory only up to 8%. The solution itself came to 0.25 W/(m K), as a mean over directions. That and the figures below may be far off, and count as no values. In our tests, crystals that were too anharmonic mostly came out at 0.4 to 0.9 times their measured conductivities, but CuI at 4 times. The force constants were fitted to the forces in 118 randomly displaced supercells, with Born charges found by perturbation theory with r²SCAN.", "By direction, the solution came to 0.28 W/(m K) along a, 0.20 along b and 0.26 along c.", "The heat capacity is 1.52 MJ/(m³ K). In displacements as large as classical thermal motion's, the cubic forces are 31% of the harmonic ones. The strongest bonds set that figure, which says little of a loosely held atom. Over all the modes, most of which carry little heat, the phonons' widths are on average 41.1% of their frequencies. Four-phonon collisions make 31% of the scattering of those that carry the heat.", "Half of the heat is carried by phonons below 85 cm⁻¹, and nine tenths below 149, in a spectrum that reaches 263. Half is carried by free paths of over 0.54 nm, in modes that hold 5.2% of the heat capacity. Half is carried by phonons that are faster than 1.3 km/s, and half by those that live longer than 0.47 ps. These medians follow whichever modes still carry the heat, so more scattering can raise them.", "By frequency, in steps of 20 cm⁻¹ from zero, the shares of the heat are 10, 15, 10, 9, 20, 16, 6, 8 and 3%, with 3% above 180. By branch, counted from the lowest at each wavevector, the first 6 carry 1, 9, 7, 2, 8 and 2%, and the other 30 together 71%.", "These are the 8 modes with the largest shares of the heat on this mesh of 750 wavevectors, each with its number of equivalent wavevectors, its frequency, speed and lifetime, and their joint share: branch 2 at q = (0, 0, 1/5), ×2, 11 cm⁻¹, 1.9 km/s, 11 ps, 3.7%; branch 5 at q = (0, 0, 1/5), ×2, 23 cm⁻¹, 3.3 km/s, 3.4 ps, 3.4%; branch 2 at q = (1/15, 0, 0), ×2, 12 cm⁻¹, 2.2 km/s, 9.0 ps, 3.1%; branch 2 at q = (0, 1/5, 0), ×2, 9 cm⁻¹, 1.8 km/s, 8.1 ps, 1.7%; branch 5 at q = (0, 1/5, 1/5), ×4, 27 cm⁻¹, 3.1 km/s, 0.94 ps, 1.3%; branch 3 at q = (1/15, 3/5, 0), ×4, 26 cm⁻¹, 1.4 km/s, 4.2 ps, 0.8%; branch 3 at q = (0, 1/5, 2/5), ×4, 23 cm⁻¹, 1.6 km/s, 2.6 ps, 0.7%; branch 5 at q = (1/15, 1/5, 1/5), ×8, 34 cm⁻¹, 3.1 km/s, 0.25 ps, 0.6%. The modes nearest Γ also stand for the longer waves that the mesh misses, so their shares, and those of the lowest frequencies, depend on the mesh. The four-phonon rates are sampled at random, so the lifetime and share of a mode that is scattered mostly that way can be far off.", "It would be 42% higher without four-phonon scattering, the same with one isotope of each element, and 1% lower by relaxation times, which treat every collision as resisting the flow. Tunnelling between modes gives 66% of it, or 0.16 W/(m K), which is left out of the shares of the heat above. Our own correction for the longest sound waves, which phono3py's mesh samples poorly, gives 2% of the conductivity. In grains of 100 nm, whose walls scatter every phonon, it is 0.24 W/(m K), or 96% as much. That includes 0.16 W/(m K) of tunnelling, which was calculated again with the walls' scattering added to the modes' widths. Of the heat in those grains, tunnelling aside, half is carried below 87 cm⁻¹ and nine tenths below 149, and the lowest three branches carry 16%. With tunnelling, the conductivity within such a grain is 0.28 W/(m K) along a, 0.19 along b and 0.26 along c. Tunnelling isn't calculated again for the mean values without four-phonon scattering and with one isotope of each element, but is held at 0.16 W/(m K).", "By the fitted force constants, the lowest optical mode at Γ is 11 cm⁻¹, moving the atoms mostly along a, with 69% of its kinetic energy on Au and 17% on Se; and the lowest mode of the waves that double the cell, at the zone-boundary point q = (1, 0, 0) ≡ (0, 1, 0), is 10 cm⁻¹, moving the atoms mostly along a, with 97% of its kinetic energy on Au. Under 40 cm⁻¹ the fit can be off by tens of cm⁻¹, and can hide a weak instability. A mode can be low because its atoms are heavy, so these shares needn't show which atom is held most loosely.", "At 600 K its phonons are strongly damped. Heat then also shifts their frequencies, which is left out, and can change the value by a third or more.", "In its harmonic spectrum, by frozen waves, a mode at Γ or on the zone's boundary is too soft, beside the calculation's noise, to be sure of its frequency or that it's real."]}, "run_times": {"this_property": ["Drawing of randomly displaced supercells: 1 s on 4 vCPUs (AMD EPYC).", "r²SCAN+rVV10 single point, 122 runs: from 8 s (48 atoms, 4 k-points) to 69 s (60 atoms, 24 k-points) on 16 vCPUs, summing to 41 min.", "r²SCAN DFPT permittivity and Born charges with their ground state (12 atoms, 81 k-points, further k-points of its own for the field's response): 72 s on 16 vCPUs (AMD EPYC).", "phono3py and FourPhonon, phonon Boltzmann transport with three-phonon scattering and randomly sampled four-phonon processes, after a fit of force constants to given forces (12 atoms, 750 three-phonon q-points): 3.6 min on 16 vCPUs (AMD EPYC).", "Together these used 12 vCPU-hours."]}}